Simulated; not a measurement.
{"formula": "BaGaGeH", "space_group": "P3m1", "property": "second-order optical susceptibility", "method": {"name": "r²SCAN perturbation theory to third order, for the electrons at low frequency with the ions held", "program": "The DFT code, with our own scripts for the figures over directions", "known_error": "The error of these figures isn't known, since our tests against measurement counted no such run."}, "notes": ["The response has local fields but no excitons, and keeps r²SCAN's own gap, which is about 0.7 eV on its k-mesh, though a mesh can miss the band edges."], "caution": "Some of these results are doubtful; see the notes after them.", "values": {"powder_d_pm_per_V": null, "largest_d_with_pump_and_harmonic_polarised_alike_pm_per_V": null}, "structure": {"cell": {"a": 4.326, "c": 5.252}, "sites": [["Ba", "1a", 0, 0, 0], ["Ga", "1b", "1/3", "2/3", 0.4523], ["Ge", "1c", "2/3", "1/3", 0.5525], ["H", "1b", "1/3", "2/3", 0.1246]], "relaxed_in": "r²SCAN", "starting_structure": "a calculated one from the Materials Project"}, "ground_state": {"method": "r²SCAN", "program": "dft", "energy_above_hull_meV_per_atom": 0, "magnetic_order": "none"}, "notes_on_the_results": {"notes": ["This run failed a check, so its figures are only in these notes, as calculated, and aren't given as values. In r²SCAN the least direct gap is only 0.57 eV, under our limit of 0.7 eV, below which a response of third order depends strongly on the gap, and may not be converged.", "d = χ⁽²⁾/2 in pm/V, with x along a and z along c: d₃₃ = +179, d₃₁ = +112, d₂₂ = +83.0, and symmetry gives the rest.", "Kurtz and Perry's root mean square over orientations, as for a powder, is 162 pm/V. With the pump and its harmonic polarised alike, d reaches 212 pm/V, at θ = 48° from z and φ = −30° from x.", "The electrons' refractive index at low frequency is 4.237 for light polarised across c and 3.279 along it. Miller's ratio, the powder's d over the cube of the mean susceptibility of 14.6, is 0.053 pm/V. The run bounds its own numerical error at 0.03 pm/V in an entry of d.", "The remaining notes are on the crystal's structure and ground state.", "At its size, the gap in r²SCAN is typically 20 to 40% too narrow, by our tests, and can be under half the real one."]}, "run_times": {"this_property": ["r²SCAN DFPT Raman tensors and χ⁽²⁾ with their ground state (4 atoms, 180 k-points, 800-point k-mesh for the density and further k-points of its own for the field's response): 8.1 min on 16 vCPUs (AMD EPYC)."]}}